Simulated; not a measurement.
{"what": "The passage of one Zn atom through graphene with a single C vacancy.", "series": ["Metals through graphene with a single C vacancy (the metal changes)", "Zn through openings in graphene (the opening changes)"], "method": "Plane-wave PAW DFT in our DFT code, with a smooth cutoff about 390 eV, Gaussian smearing of 0.05 eV, a dipole correction and a search for lower electronic states at each minimum and top. Structures, and every value that names no other method, are from r²SCAN+rVV10 on a shifted 2×2 k-mesh, at its own lattice constant. The values of HSE06+rVV10, rev-vdW-DF2, RPBE are single points at those structures, and not their own minima or saddles. HSE06's rVV10 has our DFT code's own fitted damping. RPBE has no dispersion. Each value under energies includes the change that r²SCAN+rVV10 gave on a shifted 4×4 k-mesh. The periodic cell is neutral, with one guest, and the sheet free-standing, with no substrate, metal film or field. Energies are static, with no zero-point or thermal terms, and with collinear spin and no spin–orbit coupling.", "search": "The learned potential PET-MAD-S 1.6 proposed the structures: it dropped the atom on up to ten spots of each face (or of one, where they're alike) and put it at 16 random places in the sheet, all within 2.3 Å of the defect's middle, and relaxed 9 ways through, of which 1 had its minima relaxed in DFT. The minima and tops given here were then relaxed in r²SCAN+rVV10, with every atom free and the cell fixed, the tops by a climbing elastic band. The atom was also dropped into the widest channel in r²SCAN+rVV10 itself. The path is the lowest over all those hops, which may be joined through copies by symmetry. Hops that looked far lower than the highest weren't climbed. No path was tried on which the atom stays behind in place of one of the sheet's, so a lower route may exist.", "lab_check": "The barriers are unchecked, as we found no measured one for a metal's passage through a known opening. Against related measurements, mostly on supported sheets or bulk crystals, r²SCAN+rVV10 missed two of our marks. Taking a top under the free atom's energy plus 0.3 eV as passable, it gave 4 of 5 reported outcomes (3 of them inferred with DFT's help), but not the only one that was blocked, Au at bilayer silica. For K on graphene it gave a binding 46% (0.46 eV) stronger, and a height just over 7% lower, than those on graphite, against marks of 25% and 7%. It met our marks on 6 bond lengths in graphene's holes (1.2% off on average; 4 are EXAFS fits of N-doped carbon powders) and on adatoms' sites and magnetism (5 of 6 right, but not Co's site).", "known_errors": "The search can miss a lower path or minimum. A second one, with other random starts and twice the effort, moved 5 of 58 random cases' barriers by over 0.1 eV: one down by 0.4 eV (53%), and four up by 8 to 14%. Another learned potential led DFT to a barrier over 0.1 eV lower in 2 of 27 (by 4 to 5%), and to such a deeper minimum in 1 of 28 (by 7% of its binding). Cells about twice as large moved 10 barriers by 0.05 eV on average (1.5% of their mean, but 45% of the smallest), and their binding energies by up to 7%, though the cases that depend most on the k-mesh weren't among them. In 4 cases VASP, on the same structures, differed by up to 0.02 eV in the barrier (at most 8%) and up to 0.13 eV in the binding energy (29% of that one).", "definitions": "A minimum counts if the guest has pulled none of the sheet's atoms from its place and lies within 3.1 Å of the defect's axis, or else only where no other was found. A landing is the lowest such one that an atom dropped from that side relaxed into, which can lie within the sheet, or at which the proposed paths stopped at over 0.5 Å from the middle on that side, if the way from there has the same top. A barrier is the path's top over that landing, so it leaves out the energy to get away again afterwards. The binding energy is the free atom's and the empty sheet's, less that of the deepest minimum that counts, which needn't lie on the path. A height is over the sheet's middle plane, as that lies about the atom. The solid metal is hcp Zn.", "empty_sheet": {"cell": "C71", "unstrained_lattice_constant_A": 2.455, "faces_are_alike": true, "widest_straight_channel_radius_to_the_nuclei_A": 1.4, "buckling_A": 0.01, "cell_moment_muB": {"r²SCAN+rVV10": 2.0, "HSE06+rVV10": 2.0, "rev-vdW-DF2": 1.86, "RPBE": 1.96}, "work_function_of_the_upper_face_eV": 4.51, "about": "This is the lowest form that was found from starts near the plain cut. One whose atoms have hopped to other sites could be lower.", "largest_move_as_the_opening_relaxed_A": 0.2}, "free_atom_moment_muB": {"r²SCAN+rVV10": 0.0, "HSE06+rVV10": 0.0, "rev-vdW-DF2": 0.0, "RPBE": 0.0}, "energies": {"barrier_from_above_eV": {"r²SCAN+rVV10": 1.63, "HSE06+rVV10": 1.68, "rev-vdW-DF2": 1.83, "RPBE": 1.99}, "binding_energy_eV": {"r²SCAN+rVV10": 1.6, "HSE06+rVV10": 1.45, "rev-vdW-DF2": 1.24, "RPBE": 0.73}, "top_over_the_free_atom_eV": {"r²SCAN+rVV10": 0.03, "HSE06+rVV10": 0.23, "rev-vdW-DF2": 0.59, "RPBE": 1.26}, "deepest_minimum_over_the_solid_metal_eV": {"r²SCAN+rVV10": 0.08}, "top_over_the_solid_metal_eV": {"r²SCAN+rVV10": 1.71}, "deepest_minimum_over_an_adatom_on_the_perfect_sheet_eV": {"r²SCAN+rVV10": -1.46, "HSE06+rVV10": -1.3, "rev-vdW-DF2": -1.11, "RPBE": -0.83}, "top_over_an_adatom_on_the_perfect_sheet_eV": {"r²SCAN+rVV10": 0.17, "HSE06+rVV10": 0.38, "rev-vdW-DF2": 0.72, "RPBE": 1.16}}, "agreement": {"barrier_from_above": "The 4 functionals span 0.36 eV (22% of r²SCAN+rVV10's value), and agree on the sign.", "binding_energy": "The 4 functionals span 0.87 eV (54% of r²SCAN+rVV10's value), and agree on the sign.", "top_over_the_free_atom": "The 4 functionals span 1.23 eV, and agree on the sign."}, "rates": {"about": "log₁₀ of the passages a second of an atom at the upper landing, by Arrhenius's law with an assumed, and not calculated, attempt frequency of 10¹³ per second. It leaves out getting away on the far side, and the atom's leaving by easier ways.", "at_100_C": {"r²SCAN+rVV10": -9.0, "HSE06+rVV10": -9.7, "rev-vdW-DF2": -11.7, "RPBE": -13.9, "spread_in_decades": 4.9}, "at_400_C": {"r²SCAN+rVV10": 0.8, "HSE06+rVV10": 0.4, "rev-vdW-DF2": -0.7, "RPBE": -1.9, "spread_in_decades": 2.7}}, "landing_from_above": {"height_A": 1.2, "nearest_neighbours_A": {"C": [1.86, 1.86, 1.97]}, "guest_hirshfeld_moment_muB": 0.0, "guest_bader_charge_e": 0.84, "largest_move_of_a_sheet_atom_A": 0.91, "cell_moment_muB": {"r²SCAN+rVV10": 0.0, "HSE06+rVV10": 0.0, "rev-vdW-DF2": 0.0, "RPBE": 0.0}, "work_function_of_the_upper_face_eV": 4.25}, "top_of_the_path": {"height_A": 0.03, "nearest_neighbours_A": {"C": [1.74, 1.75, 1.79]}, "guest_hirshfeld_moment_muB": 0.11, "guest_bader_charge_e": 0.89, "largest_move_of_a_sheet_atom_A": 0.85, "cell_moment_muB": {"r²SCAN+rVV10": 0.0, "HSE06+rVV10": 0.0, "rev-vdW-DF2": 0.0, "RPBE": 0.0}, "work_function_of_the_upper_face_eV": 4.45, "energy_of_bending_the_sheet_alone_eV": 2.31}, "path": {"about": "From above to below, in r²SCAN+rVV10, without the finer mesh. Energies count from the landing from above, and the images' include the smearing's entropy.", "steps": [{"minimum_eV": 0.0, "height_A": 1.2, "nearest_neighbours_A": {"C": [1.86, 1.86, 1.97]}}, {"hop": "climbed", "top_eV": 1.64, "images_height_A": [1.2, 1.2, 1.01, 0.03, -1.12, -1.2], "images_eV": [0.02, 0.15, 0.62, 1.67, 0.28, 0.0], "images_cell_moment_muB": [0, 0, 0, 0, 0, 0]}, {"minimum_eV": 0.0, "height_A": -1.2, "nearest_neighbours_A": {"C": [1.86, 1.86, 1.97]}}], "crosses_this_far_from_the_axis_A": 0.1}, "structures": {"about": "Cartesian positions in Å, from r²SCAN+rVV10, of the guest and of 24 of the sheet's atoms about its way.", "cell": [[14.728, 0.0, 0.0], [-7.364, 12.755, 0.0], [0.0, 0.0, 14.0]], "empty": ["C 1.19 -0.51 0.00", "C -1.14 1.99 0.00", "C 0.15 1.29 0.00", "C -1.18 3.46 0.00", "C 1.15 -1.98 0.00", "C 2.40 -2.75 0.00", "C 2.46 0.05 0.00", "C 3.68 -0.68 0.00", "C 1.28 2.10 0.00", "C 2.53 1.46 0.00", "C 0.02 4.21 0.00", "C 1.25 3.53 0.00", "C 3.66 -2.09 0.00", "C 3.73 2.15 0.00", "C -3.73 -0.74 0.00", "C -3.72 -2.15 0.00", "C -2.50 -2.86 0.00", "C -2.50 -0.04 0.00", "C -1.37 -0.79 0.00", "C -3.65 2.10 0.00", "C -2.43 1.38 0.00", "C 0.00 -4.21 0.00", "C -1.28 -2.15 0.00", "C -0.02 -2.79 0.00"], "landing_from_above": ["Zn 0.00 0.08 1.59", "C 1.48 -0.76 0.82", "C -1.24 2.11 0.17", "C 0.00 1.46 0.18", "C -1.24 3.54 0.05", "C 1.28 -2.12 0.47", "C 2.48 -2.83 0.13", "C 2.57 -0.02 0.35", "C 3.74 -0.71 0.03", "C 1.24 2.11 0.16", "C 2.50 1.41 0.19", "C 0.00 4.23 -0.01", "C 1.24 3.54 0.04", "C 3.71 -2.13 0.00", "C 3.69 2.12 -0.01", "C -3.74 -0.71 0.04", "C -3.71 -2.13 0.02", "C -2.48 -2.83 0.14", "C -2.57 -0.02 0.37", "C -1.48 -0.76 0.83", "C -3.69 2.12 0.01", "C -2.50 1.41 0.21", "C 0.00 -4.21 0.19", "C -1.28 -2.12 0.48", "C 0.00 -2.80 0.45"], "top_of_the_path": ["Zn 0.02 -0.08 -0.01", "C 1.42 -0.78 0.78", "C -1.20 2.17 -0.46", "C 0.10 1.64 -0.51", "C -1.23 3.57 -0.22", "C 1.26 -2.13 0.37", "C 2.48 -2.85 0.26", "C 2.55 -0.01 0.54", "C 3.75 -0.71 0.37", "C 1.27 2.18 0.00", "C 2.48 1.43 0.30", "C 0.01 4.27 -0.05", "C 1.25 3.59 0.07", "C 3.71 -2.13 0.30", "C 3.70 2.13 0.26", "C -3.77 -0.73 -0.40", "C -3.73 -2.16 -0.27", "C -2.52 -2.90 -0.20", "C -2.57 -0.04 -0.55", "C -1.46 -0.85 -0.51", "C -3.67 2.12 -0.37", "C -2.46 1.41 -0.52", "C 0.00 -4.23 0.06", "C -1.31 -2.19 -0.25", "C -0.02 -2.82 0.08"]}, "run_times": ["relaxation with r²SCAN+rVV10 in our DFT code (2 atoms): 4 s on 8 vCPUs (AMD EPYC).", "starting structures, relaxed by the learned potential PET-MAD-S 1.6 (71 atoms): 60 s on 4 vCPUs (AMD EPYC).", "r²SCAN+rVV10 relaxations in our DFT code, with searches for lower electronic states, 17 runs (71 to 72 atoms): 144 to 339 s each on 16 vCPUs (AMD EPYC, Intel Xeon).", "a search for resting places and paths, by the learned potential PET-MAD-S 1.6 (72 atoms): 826 s on 8 vCPUs (AMD EPYC).", "r²SCAN+rVV10 climbing elastic band in our DFT code, with a search for lower electronic states at its top (72 atoms): 1,049 s on 16 vCPUs (Intel Xeon).", "single points in our DFT code, with searches for lower electronic states, by r²SCAN+rVV10, rev-vdW-DF2, RPBE, 4 runs (1 to 72 atoms): 28 to 638 s each on 16 vCPUs (AMD EPYC).", "HSE06+rVV10 single point in our DFT code, started from r²SCAN+rVV10's, with searches for lower electronic states, 4 runs (1 to 72 atoms): 15 to 33 s each on one H200.", "single points in our DFT code, with searches for lower electronic states, by r²SCAN+rVV10 (71 atoms): 134 s on 16 vCPUs (AMD EPYC).", "r²SCAN+rVV10 relaxation of the solid metal in our DFT code (2 atoms): 16 s on 8 vCPUs (AMD EPYC)."]}